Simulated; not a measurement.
{"formula": "TiMnGa2", "space_group": "P4/mmm", "property": "relaxed structure and formation energy", "method": {"name": "r²SCAN", "program": "dft", "known_error": "On magnetic metals in our tests, it missed measured formation enthalpies by 0.08 eV per atom and volumes by 2% on average. Its competing phases and elements may have used any of our builds. Put on one zero, their energies agreed within 0.13 meV per atom in nine of ten, but about one magnetic run in fifty ended in another state."}, "notes": ["A learned potential took the relaxation's first steps, and DFT finished it. No distortion of lower symmetry was looked for, except any that an order of spins or orbitals brings, so the crystal may be unstable against one.", "The hull is built from a list of measured and predicted phases of these elements, in the same method. Most of those were relaxed by a learned potential and then loosely by DFT, which in a few left the potential's cell as it was.", "In our tests the cohesive energies of 22 transition metals missed by 0.4 eV per atom on average, and a compound carries its elements' errors in proportion.", "The states at the Fermi level are averaged over about 0.1 eV.", "The formation energy is relative to ω-Ti (lower in r²SCAN than its usual form), antiferromagnetic δ-Mn (lower in r²SCAN than its usual form) and α-Ga.", "Our list of phases has no other structure of this formula, so none was compared.", "r²SCAN can give a metal moments that are too large, or that the real one lacks, and can choose the wrong order."], "structure": {"cell": {"a": 3.909, "c": 3.9}, "sites": [["Ti", "1a", 0, 0, 0], ["Mn", "1c", 0.5, 0.5, 0], ["Ga", "2e", 0, 0.5, 0.5]], "relaxed_in": "r²SCAN", "before_relaxation": {"source": "a calculated one from the Alexandria database", "space_group": "P4/mmm", "cell": {"a": 3.899, "c": 3.892}, "sites": [["Ti", "1a", 0, 0, 0], ["Mn", "1c", 0.5, 0.5, 0], ["Ga", "2e", 0, 0.5, 0.5]]}}, "values": {"formation_energy_eV_per_atom": -0.404, "energy_above_hull_meV_per_atom": 0, "cohesive_energy_eV_per_atom": 3.8, "band_gap_eV": 0.0, "states_at_fermi_level_per_eV_per_atom": 0.52, "unenhanced_sommerfeld_coefficient_mJ_per_K2_per_mol_of_atoms": 1.23, "density_g_per_cm3": 6.75, "volume_Å3_per_atom": 14.9, "magnetic_order": "ferromagnetic", "kind_of_order_is_decided_in_this_method": true, "net_moment_μB_per_formula_unit": 3.02, "dimensions_of_bonding": 3, "is_polar": false, "nearest_neighbours_Å": {"Mn–Ga": 2.76, "Ti–Ga": 2.76}, "neighbours": {"Ti": "8 Ga at 2.76 Å and 4 Mn at 2.76 Å [cuboctahedron]", "Mn": "8 Ga at 2.76 Å and 4 Ti at 2.76 Å [cuboctahedron]", "Ga": "4 Ti at 2.76 Å, 4 Mn at 2.76 Å and 4 Ga at 2.76 Å [cuboctahedron]"}, "shortest_distances_of_other_pairs_Å": {"Ti–Ti": 3.9, "Mn–Mn": 3.9}, "lowest_mixture_of_other_formulas": [{"formula": "Ti3Mn2Ga6", "space_group": "Pmmn", "share_of_atoms": 0.55, "formation_energy_eV_per_atom": -0.416, "structure_is_by_analogy": true}, {"formula": "Ti2Ga3", "space_group": "P4/m", "share_of_atoms": 0.25, "formation_energy_eV_per_atom": -0.507, "structure_is_from": "the Materials Project"}, {"formula": "Mn3Ga", "space_group": "I4/mmm", "share_of_atoms": 0.2, "formation_energy_eV_per_atom": -0.172, "structure_is_from": "the Materials Project"}], "energy_above_that_mixture_meV_per_atom": -14}, "notes_on_the_results": {"notes": ["The relaxed crystal is itself among the listed phases, one from Alexandria."]}, "run_times": {"relaxation_and_ground_state": ["The learned potential PET-OMat, first guess at the structure, which DFT may not use (4 atoms): 10 s on 4 vCPUs (AMD EPYC).", "r²SCAN single point, 2 runs (4 atoms, spin-polarised): 8 s (150 k-points) and 37 s (686 k-points, light settings) on 4 vCPUs.", "r²SCAN relaxation (4 atoms, 640 k-points, spin-polarised, 5 steps): 21 s on 4 vCPUs (Intel Xeon Platinum 8488C).", "r²SCAN relaxation, 4 runs (spin-polarised): from 9 s (8 atoms, 300 k-points, 5 steps) to 21 s (8 atoms, 800 k-points, 4 steps) on 16 vCPUs (AMD EPYC), summing to 61 s.", "r²SCAN single point, 12 runs (spin-polarised): from 5 s (4 atoms, 686 k-points, light settings) to 71 s (8 atoms, 800 k-points) on 4 vCPUs, summing to 4.2 min.", "r²SCAN single point with band energies (4 atoms, 3,528 k-points, bands at 326 k-points, spin-polarised): 9 s on 16 vCPUs (Intel Xeon).", "Together these used 40 vCPU-minutes."]}}